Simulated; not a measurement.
{"formula": "Sc2OBr2", "space_group": "C2/m", "property": "effective masses", "method": {"name": "r²SCAN+rVV10 without spin–orbit coupling or phonons, as the bare bands' conductivity masses, averaged over each edge's carriers at 300 K", "program": "The DFT code and BoltzTraP2 26.3.1", "known_error": "We have no test on magnets, whose masses depend strongly on the functional."}, "notes": ["The layers lie in the bc plane.", "A carrier's mass is the harmonic mean over directions.", "The distance to the next band is the least at one k-point, among the states within 0.1 eV of the edge.", "A density-of-states mass is that of one band with both spins which would hold as many carriers.", "The moments are held in their order, which a real crystal may have lost at 300 K. Another order, even of nearly the same energy, can halve or double a heavy mass.", "Coordinates of k are in the reciprocal axes of the conventional cell.", "The remaining notes are on the crystal's structure and ground state.", "r²SCAN+rVV10 can choose the wrong magnetic order, or give one to a crystal that really has none."], "caution": "Some of these results are doubtful; see the notes after them.", "structure": {"cell": {"a": 18.971, "b": 3.622, "c": 6.331, "beta": 96.26}, "sites": [["Sc", "4i", 0.1806, 0, 0.3821], ["Sc", "4i", 0.3176, 0, 0.0867], ["O", "4i", 0.2092, 0, 0.078], ["Br", "4i", 0.0913, 0, 0.6935], ["Br", "4i", 0.4178, 0, 0.7983]], "relaxed_in": "r²SCAN+rVV10", "starting_structure": "a calculated one from the Alexandria database"}, "values": {"electron_mass_mₑ": 2.8, "electron_masses_by_direction_mₑ": {"at 9° from c": 2.2, "at 9° from the normal to the bc plane": 3.2, "along b": 3.4}, "electron_mass_within_layers_mₑ": 2.7, "electron_density_of_states_mass_mₑ": 2.9, "effective_density_of_conduction_states_at_300_K_per_cm3": 1.2e+20, "conduction_bottom_at": "near k = (0.8, 0, −0.3)", "distance_to_the_next_conduction_band_of_its_spin_eV": 0.03, "distance_to_the_conduction_bottom_of_the_other_spin_eV": 0.08, "hole_mass_mₑ": 2.3, "hole_masses_by_direction_mₑ": {"normal to the ab plane": 1.6, "along b": 1.8, "along a": 11}, "hole_mass_within_layers_mₑ": 1.7, "hole_density_of_states_mass_mₑ": 3.2, "effective_density_of_valence_states_at_300_K_per_cm3": 1.4e+20, "valence_top_at": "near k = (1, 0.3, −0.5)", "distance_to_the_next_valence_band_of_its_spin_eV": 0.6, "distance_to_the_valence_top_of_the_other_spin_eV": 0.32}, "ground_state": {"method": "r²SCAN+rVV10", "program": "dft", "energy_above_hull_meV_per_atom": 14, "magnetic_order": "ferrimagnetic", "kind_of_order_is_decided_in_this_method": false}, "notes_on_the_results": {"notes": ["HSE06 puts the conduction bottom at zone-boundary point k = (1, 0, −0.5), so the electrons' masses may differ from these.", "The gap of these bands, 0.34 eV, is well under HSE06's, 0.64, so their edges may be other states than the real ones, or have other shapes.", "The remaining notes are on the crystal's structure and ground state.", "The magnetic order is undecided, since a rougher run with opposed spins, which are slight within the atomic spheres, ended near or below parallel spins and wasn't followed up.", "In r²SCAN+rVV10, a gap as narrow as this crystal's is often half the real one, or less."]}, "run_times": {"this_property": ["r²SCAN+rVV10 single point with band energies, 6 runs (10 atoms, 200 k-points, spin-polarised): from 15 s (bands at 320 k-points) to 44 s (bands at 282 k-points) on 16 vCPUs, summing to 2.9 min.", "BoltzTraP2, band interpolation and Boltzmann transport (10 atoms, 7 bands, 589 irreducible k-points): 8 s on 4 vCPUs (Intel Xeon).", "Together these used 47 vCPU-minutes."]}}